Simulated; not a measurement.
{"formula": "InZrTe2", "space_group": "P-3m1", "property": "optical response and colour of a metal", "method": {"name": "r²SCAN+rVV10", "program": "dft", "known_error": "In our tests on 21 metals, its reflectance near 633 nm missed the measured one by 4 percentage points in the median, but by 19 to 28 in copper, TiN and AuAl₂, and in an earlier test by 38 in VN."}, "notes": ["The spectrum is that of independent particles, without local fields or spin–orbit coupling. The free electrons' damping isn't calculated, but taken as 0.1 eV. The transitions between bands are smeared by 0.1 eV, and their lifetimes, which would smooth peaks and dips, are left out.", "A reflectance is a flat surface's at normal incidence, and the colour is that of its mirror reflection in daylight. They and ε are means over polarisations. The film is free-standing and has that mean ε, and the sunlight is AM1.5G. The sphere is far smaller than the wavelength, and a value for a range is a mean over photon energy. The dip is the lowest clear local minimum from 390 to 750 nm, and its place is only rough.", "The lowest plasmon is taken as the first energy at which ε₁ rises through zero with an ε₂ under 2, or under 5 if that zero is sharp. The strongest peak of energy loss can lie far higher. Over 8 eV ε₁ often grazes zero, so the plasmon can be many eV wide, and another zero could have counted. Its energy hasn't been tested against measurement."], "values": {"unscreened_plasma_energy_of_free_electrons_eV": 3.65, "least_unscreened_plasma_energy_over_polarisations_eV": 2.82, "polarisation_of_plasmon_and_onset": "across c", "lowest_plasmon_eV": 15.37, "interband_onset_eV": null, "reflectance_percent": {"450 nm": 33, "550 nm": 31, "633 nm": 42, "650 nm": 43}, "permittivity_at_633_nm": {"ε1": 1.7, "ε2": 10}, "dip_in_reflectance": {"wavelength_nm": 510, "reflectance_percent": 26}, "interband_ε2": {"0.5 eV": 5.7, "0.75 eV": 4.8, "1 eV": 10, "1.25 eV": 15, "1.5 eV": 20, "2 eV": 9.4, "3 eV": 9.0, "5 eV": 9.8}, "colour_CIELAB": {"L*": 64, "a*": 12, "b*": 1, "C*": 12}, "sunlight_absorbed_by_an_opaque_piece_percent": 57, "daylight_through_a_10_nm_film_percent": 49, "width_of_hyperbolic_range_eV": 0.0, "absorption_of_a_small_sphere_in_water_um2_per_um3": {"400 to 700 nm": 14, "700 to 1350 nm": 6.2}, "mean_interband_ε2_from_800_to_2500_nm": 11}, "structure": {"cell": {"a": 3.968, "c": 8.674}, "sites": [["In", "1a", 0, 0, 0], ["Zr", "1b", 0, 0, 0.5], ["Te", "2d", "1/3", "2/3", 0.2916]], "relaxed_in": "r²SCAN+rVV10", "starting_structure": "a calculated one from the Alexandria database"}, "ground_state": {"method": "r²SCAN+rVV10", "program": "dft", "energy_above_hull_meV_per_atom": 61, "magnetic_order": "none"}, "notes_on_the_results": {"notes": ["The free electrons' plasma energy is 3.65 eV (4.0 across c and 2.8 along c). The plasmon is given for light polarised across c, where the crystal conducts best. That polarisation's ε₁ first rises through zero at 0.85 eV, but with an ε₂ of 6.2 that is too damped to count as a plasmon. The lowest zero that is sharp, or has little loss, is the plasmon at 15.37 eV.", "Up to 8 eV, the mean ε₂ of the transitions between bands has local peaks of 21 at 1.5 eV and 19 at 3.9 eV. For light polarised across c, the ε₂ of the transitions between bands is already over 1 at 0.3 eV, the lowest energy that is looked at, so no onset is given. A clear window, in which it stays under 1 just above the plasmon, is looked for only where the plasmon lies under 5 eV.", "At 633 nm, by axis, ε is −1.2 + 9.3i across c and 7.4 + 12i along c. Depending on the polarisation, it reflects 44% across c and 39% along c, a contrast of 5 points.", "Between 0.5 and 5 eV, a small sphere of it in water absorbs with its most prominent peak at 2.12 eV, where its cross-section for each volume is 20 μm² per μm³ and ε is 0.18 + 7.0i for the polarisation that absorbs most. By 5 eV that cross-section has risen further, to 50. The sphere's plasmon needs ε₁ near −3.5 and a small ε₂.", "From 1.54 eV to 2.10 eV, ε₁ is negative for one polarisation and positive for another, and that is the widest of several such stretches. But to count as hyperbolic it has to be larger in size than ε₂ in both, and no such range is 0.05 eV wide. Within that stretch it comes nearest at 1.68 eV, where ε is −3.5 + 15i across c and 7.2 + 15i along c."]}, "run_times": {"this_property": ["r²SCAN+rVV10 single point with independent-particle optics (4 atoms, 605 k-points, 67 bands, k·p interpolation between the k-points): 44 s on 4 vCPUs (AMD EPYC)."]}}